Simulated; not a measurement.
{"formula": "LaPtSb", "space_group": "P6_3mc", "property": "Mössbauer parameters", "of": {"nucleus": "121Sb"}, "method": {"name": "r²SCAN+rVV10", "program": "dft", "known_error": "In our tests its isomer shifts missed 16 measured ones by 0.5 mm/s on average, and its quadrupole couplings missed 83 measured ones of various elements, three of them Sb's, by 10% in the median."}, "notes": ["The parameters are for atoms at rest. Velocities are for the γ ray of 37.13 keV. The coupling is eQVzz, for the ground level's tabulated quadrupole moment Q of −543 mb (Stone, IAEA, INDC(NDS)-0833, 2021).", "The isomer shift is against InSb, from the density at the nucleus by a straight line that is fitted to the measured shifts of 16 sites. In our tests that line put InSb itself at +0.47 mm/s, and not at zero. How well it ranks similar crystals hasn't been tested.", "Spin–orbit coupling is left out, which can move the gradients at and beside Pt and Sb. In our tests it moved some heavy elements' by next to nothing, and Bi's in Bi₂Se₃ by over half."], "values": {"sites": {"Sb": {"isomer_shift_mm_per_s": 1.97, "quadrupole_coupling_mm_per_s": 4.97, "Vzz_1e21_V_per_m2": -11.3, "asymmetry": 0, "Vzz_axis": "along c"}}}, "structure": {"cell": {"a": 4.566, "c": 8.343}, "sites": [["La", "2a", 0, 0, 0], ["Pt", "2b", "1/3", "2/3", 0.2237], ["Sb", "2b", "1/3", "2/3", 0.7582]], "relaxed_in": "r²SCAN+rVV10", "starting_structure": "a calculated one from the Alexandria database"}, "ground_state": {"method": "r²SCAN+rVV10", "program": "dft", "energy_above_hull_meV_per_atom": 0, "magnetic_order": "none"}, "notes_on_the_results": {"notes": ["By Löwdin's projections, Sb's valence shell holds 1.51 s and 3.73 p electrons, of which the p orbital along the axis of Vzz holds 1.33 electrons, and the two across it 1.20 each on average. These counts move charge from anions to cations, so they compare only between sites with like neighbours, and to about 0.03 electron. In our tests an imbalance of under 0.2 electron followed the gradient poorly. In a few test crystals an s electron was worth about −19 mm/s of shift, and a p electron +1."]}, "run_times": {"this_property": ["r²SCAN+rVV10 single point with electric field gradients (6 atoms, 3,240 k-points): 18 s on 16 vCPUs (AMD EPYC).", "r²SCAN+rVV10 single point with electric field gradients (6 atoms, 1,568 k-points): 27 s on 4 vCPUs (AMD EPYC).", "r²SCAN+rVV10 single point (6 atoms, 726 k-points): 24 s on 4 vCPUs (AMD EPYC).", "Together these used 8.2 vCPU-minutes."]}}